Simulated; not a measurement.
{"series": "Capture at the (-1/-2) level of defects on a site of Ga in zinc-blende GaAs", "what_changes": "the atom that is put in", "about": "These values are gathered from the members' own records, and the series may have further members that aren't given here. A pair of members is compared in the methods that have both. The methods disagree on it if two put it in opposite orders, each by more than any stated margin, and it's otherwise too close to tell if one is within that margin. Signs are counted likewise. A percentage is null where the mean size is within the margin. Agreement between methods doesn't show that they're right.", "quantities": [{"quantity": "the level above the valence band, in eV", "methods_and_checks": ["DFT, in supercells of 120 to 224 sites, with the screened hybrid HSE06, r²SCAN with 1/ε∞ of exact exchange (DD-r²SCAN), the middle-range hybrid HISS and plain r²SCAN. Each has its own band edges and its own curves, along the line between the two charges' minima. A small v is a vacancy. HSE06's levels passed their lab check, missing 55 measured ones, mostly in Si, Ge and GaN, by 0.13 eV on average (10% of the gap), while HISS's and r²SCAN's failed it. HSE06's differences within a host missed by 0.14 eV, nearly their own mean size, its only three in oxides were about 0.4 eV too shallow, and no gate oxide or silicon nitride was checked."], "members": [{"member": "v_Ga"}, {"member": "Na_Ga", "note": "Its own record has further notes.", "r²SCAN": 0.37}, {"member": "Ni_Ga", "note": "It's outside the gap in r²SCAN.", "HSE06": 1.26, "DD-r²SCAN": 1.33, "HISS": 1.41, "r²SCAN": 1.07}, {"member": "Cu_Ga", "DD-r²SCAN": 0.58, "HISS": 0.59, "r²SCAN": 0.45}, {"member": "Pd_Ga", "note": "Its own record has further notes.", "HSE06": 1.09, "DD-r²SCAN": 1.13, "HISS": 1.23, "r²SCAN": 0.93}, {"member": "Ag_Ga", "HSE06": 0.58, "DD-r²SCAN": 0.62, "HISS": 0.67, "r²SCAN": 0.48}, {"member": "Pt_Ga", "note": "Its own record has further notes.", "HSE06": 1.17, "DD-r²SCAN": 1.13, "HISS": 1.3, "r²SCAN": 0.95}, {"member": "Au_Ga", "HSE06": 0.73, "HISS": 0.85, "r²SCAN": 0.61}]}, {"quantity": "the mean of the two charges' relaxation energies, in eV", "methods_and_checks": ["DFT, in supercells of 120 to 224 sites, with the screened hybrid HSE06, r²SCAN with 1/ε∞ of exact exchange (DD-r²SCAN), the middle-range hybrid HISS and plain r²SCAN. Each has its own band edges and its own curves, along the line between the two charges' minima. A small v is a vacancy. These missed their lab check: 20 in HSE06, mostly in GaN, were too large by 0.17 eV on average (53% of their mean), as an offset and not a factor, though changes within a host were good to 28%."], "members": [{"member": "v_Ga"}, {"member": "Na_Ga", "note": "Its own record has further notes. HSE06's, DD-r²SCAN's, HISS's and r²SCAN's rest on an extended curve."}, {"member": "Ni_Ga"}, {"member": "Cu_Ga"}, {"member": "Pd_Ga", "note": "Its own record has further notes."}, {"member": "Ag_Ga"}, {"member": "Pt_Ga", "note": "Its own record has further notes."}, {"member": "Au_Ga"}]}, {"quantity": "the classical barrier to capturing an electron, in eV, where the level is in the gap and the curves give one under 2.5", "methods_and_checks": ["DFT, in supercells of 120 to 224 sites, with the screened hybrid HSE06, r²SCAN with 1/ε∞ of exact exchange (DD-r²SCAN), the middle-range hybrid HISS and plain r²SCAN. Each has its own band edges and its own curves, along the line between the two charges' minima. A small v is a vacancy. These missed their lab check: half of 16 in HSE06 were 0.12 to 2.3 eV where the measured activation energy is under 0.09, so a high one doesn't show that the real capture is slow."], "members": [{"member": "v_Ga", "note": "HSE06's and DD-r²SCAN's rest on an extended curve."}, {"member": "Na_Ga", "note": "Its own record has further notes. HSE06's is not found, as the level stops moving."}, {"member": "Ni_Ga", "HSE06": 0.0, "DD-r²SCAN": 0.03}, {"member": "Cu_Ga"}, {"member": "Pd_Ga", "note": "Its own record has further notes. HSE06's, DD-r²SCAN's and HISS's rest on an extended curve.", "HSE06": 0.02, "DD-r²SCAN": 0.01, "r²SCAN": 0.02}, {"member": "Ag_Ga"}, {"member": "Pt_Ga", "note": "Its own record has further notes.", "HSE06": 0.0, "DD-r²SCAN": 0.0, "r²SCAN": 0.04}, {"member": "Au_Ga"}]}, {"quantity": "the classical barrier to capturing a hole, in eV, where the level is in the gap and the curves give one under 2.5", "methods_and_checks": ["DFT, in supercells of 120 to 224 sites, with the screened hybrid HSE06, r²SCAN with 1/ε∞ of exact exchange (DD-r²SCAN), the middle-range hybrid HISS and plain r²SCAN. Each has its own band edges and its own curves, along the line between the two charges' minima. A small v is a vacancy. These missed their lab check: half of 16 in HSE06 were 0.12 to 2.3 eV where the measured activation energy is under 0.09, so a high one doesn't show that the real capture is slow."], "members": [{"member": "v_Ga", "note": "HSE06's, DD-r²SCAN's and r²SCAN's rest on an extended curve."}, {"member": "Na_Ga", "note": "Its own record has further notes. HSE06's, DD-r²SCAN's, HISS's and r²SCAN's rest on an extended curve."}, {"member": "Ni_Ga", "note": "HSE06's and DD-r²SCAN's rest on an extended curve."}, {"member": "Cu_Ga", "note": "HSE06's, DD-r²SCAN's, HISS's and r²SCAN's rest on an extended curve."}, {"member": "Pd_Ga", "note": "Its own record has further notes. HSE06's, DD-r²SCAN's, HISS's and r²SCAN's rest on an extended curve."}, {"member": "Ag_Ga", "note": "HSE06's, DD-r²SCAN's, HISS's and r²SCAN's rest on an extended curve."}, {"member": "Pt_Ga", "note": "Its own record has further notes. HSE06's is not found, as the level stops moving."}, {"member": "Au_Ga", "note": "HSE06's, DD-r²SCAN's, HISS's and r²SCAN's rest on an extended curve."}]}]}